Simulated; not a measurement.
{"formula": "MnNi5Rh2", "space_group": "Pbam", "property": "orbital make-up of the electronic states", "method": {"name": "r²SCAN, with Löwdin's projections of the states", "program": "our DFT code", "known_error": "In our tests on 61 crystals, our DFT code and VASP agreed within 0.05 eV on a centre and 1 point on a share nine times in ten, but another choice of orbitals often changes a share by 10 to 60% of itself, and typically moves a centre by 0.1 eV, or by 0.3 for an early metal's d and 0.7 for a metal's p."}, "notes": ["Our DFT code projects the states on free atoms' orbitals, made orthogonal by Löwdin's method, and our own script averages over energy, so counts and shares are approximate.", "A shell's centre is the mean energy of the middle 80% of its filled states, over all its element's atoms, and its marks are the means around their 10% and 90% points. Its count includes its share of the bonds, so a formally empty shell has one too.", "Energies are from the Fermi level, and states are counted down to −12 eV. A shell may have gaps between its marks, so its centre is a mean and needn't be a level. Weight in a distant band can pull a mark far out, and the centre too.", "Densities of states are of both spins, and are converged to about 5%, except beside narrow peaks and in dips. Those at the Fermi level are averaged over about 0.1 eV, so beside a steep edge they take in its tail.", "The rest of the states lies in shells that aren't named, such as most elements' outer s, or in no orbital, as between the atoms. Most metals' empty p shells aren't projected on, so their neighbours' counts and shares take in part of that weight.", "The remaining notes are on the crystal's structure and ground state.", "r²SCAN can give a metal moments that are too large, or that the real one lacks, and can choose the wrong order."], "values": {"filled_shells": {"Mn 3d": {"electrons_per_atom": 5.6, "centre_eV": -2.55, "lower_mark_eV": -4.7, "upper_mark_eV": -0.7}, "Ni 3d": {"electrons_per_atom": 8.7, "centre_eV": -2.15, "lower_mark_eV": -4.1, "upper_mark_eV": -0.6}, "Rh 4d": {"electrons_per_atom": 8.4, "centre_eV": -2.83, "lower_mark_eV": -5.0, "upper_mark_eV": -0.5}}, "states_at_the_fermi_level_per_eV_per_atom": 1.04, "mean_states_per_eV_per_atom_in_ranges_from_the_fermi_level": {"−1.5 to 0 eV": 1.85, "−0.3 to 0 eV": 1.21, "0 to 0.3 eV": 0.91, "0 to 1.5 eV": 0.65}, "shares_at_the_fermi_level_percent": {"Ni 3d": 61, "Rh 4d": 25, "Mn 3d": 5, "the rest": 9}, "states_at_the_fermi_level_per_eV_per_atom_of_its_element": {"Mn 3d": 0.45, "Ni 3d": 1.01, "Rh 4d": 1.03}}, "structure": {"cell": {"a": 5.128, "b": 10.299, "c": 3.594}, "sites": [["Mn", "2a", 0, 0, 0], ["Ni", "2c", 0, 0.5, 0], ["Ni", "4g", 0.0031, 0.2501, 0], ["Ni", "4h", 0.2457, 0.626, 0.5], ["Rh", "4h", 0.2536, 0.8721, 0.5]], "relaxed_in": "r²SCAN", "starting_structure": "a calculated one from the Alexandria database"}, "ground_state": {"method": "r²SCAN", "program": "our DFT code", "energy_above_hull_meV_per_atom": 49, "magnetic_order": "ferromagnetic"}, "notes_on_the_results": {"notes": ["Within 1.5 eV of the Fermi level the density of states, per eV and atom and averaged over about 0.1 eV, is highest (2.36) at −1.25 eV. Within 1.5 eV of the Fermi level it is lowest (0.36) at the upper end of that range."]}, "run_times": {"this_property": ["Our DFT code, r²SCAN single point with density of states (16 atoms, 280 k-points, 1,638-point k-mesh for the density of states, spin-polarised): 3.0 min on 16 vCPUs (Intel Xeon)."]}}